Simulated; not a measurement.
{"formula": "FeCo3B4", "space_group": "Pm", "property": "orbital make-up of the electronic states", "method": {"name": "r²SCAN, with Löwdin's projections of the states", "program": "our DFT code", "known_error": "In our tests on 61 crystals, our DFT code and VASP agreed within 0.05 eV on a centre and 1 point on a share nine times in ten, but another choice of orbitals often changes a share by 10 to 60% of itself, and typically moves a centre by 0.1 eV, or by 0.3 for an early metal's d and 0.7 for a metal's p."}, "notes": ["Our DFT code projects the states on free atoms' orbitals, made orthogonal by Löwdin's method, and our own script averages over energy, so counts and shares are approximate.", "A shell's centre is the mean energy of the middle 80% of its filled states, over all its element's atoms, and its marks are the means around their 10% and 90% points. Its count includes its share of the bonds, so a formally empty shell has one too.", "Energies are from the Fermi level, and states are counted down to −12 eV, or −17 for B 2p. A shell may have gaps between its marks, so its centre is a mean and needn't be a level. Weight in a distant band can pull a mark far out, and the centre too.", "Densities of states are of both spins, and are converged to about 5%, except beside narrow peaks and in dips. Those at the Fermi level are averaged over about 0.1 eV, so beside a steep edge they take in its tail.", "The rest of the states lies in shells that aren't named, such as most elements' outer s, or in no orbital, as between the atoms. Most metals' empty p shells aren't projected on, so their neighbours' counts and shares take in part of that weight.", "The remaining notes are on the crystal's structure and ground state.", "r²SCAN puts the magnetic metals Cr, Fe and Co too low in energy beside many of their compounds, so one that has been made can seem unstable, most of all where that element is among its competing phases.", "r²SCAN can give a metal moments that are too large, or that the real one lacks, and can choose the wrong order."], "caution": "The crystal's structure or ground state is in some doubt; see the notes after the results.", "structure": {"cell": {"a": 3.922, "b": 3.012, "c": 5.2, "beta": 90.88}, "sites": [["Fe", "1a", 0, 0, 0], ["Co", "1a", 0.2437, 0, 0.4973], ["Co", "1b", 0.4954, 0.5, 0.1452], ["Co", "1b", 0.7457, 0.5, 0.643], ["B", "1a", 0.4973, 0, 0.8539], ["B", "1a", 0.7426, 0, 0.3585], ["B", "1b", 0.2551, 0.5, 0.7826], ["B", "1b", 0.9916, 0.5, 0.292]], "relaxed_in": "r²SCAN", "starting_structure": "a calculated one from the Open Quantum Materials Database"}, "values": {"filled_shells": {"Fe 3d": {"electrons_per_atom": 6.8, "centre_eV": -2.72, "lower_mark_eV": -5.8, "upper_mark_eV": -0.5}, "Co 3d": {"electrons_per_atom": 7.8, "centre_eV": -2.32, "lower_mark_eV": -5.3, "upper_mark_eV": -0.5}, "B 2p": {"electrons_per_atom": 2.6, "centre_eV": -5.71, "lower_mark_eV": -10.2, "upper_mark_eV": -2.5}}, "states_at_the_fermi_level_per_eV_per_atom": 0.27, "mean_states_per_eV_per_atom_in_ranges_from_the_fermi_level": {"−1.5 to 0 eV": 1.04, "−0.3 to 0 eV": 0.49, "0 to 0.3 eV": 0.24, "0 to 1.5 eV": 0.38}, "shares_at_the_fermi_level_percent": {"Co 3d": 61, "Fe 3d": 27, "B 2p": 10, "the rest": 2}, "states_at_the_fermi_level_per_eV_per_atom_of_its_element": {"Fe 3d": 0.58, "Co 3d": 0.45, "B 2p": 0.052}}, "ground_state": {"method": "r²SCAN", "program": "our DFT code", "energy_above_hull_meV_per_atom": 26, "magnetic_order": "ferrimagnetic", "kind_of_order_is_decided_in_this_method": false}, "notes_on_the_results": {"notes": ["Within 1.5 eV of the Fermi level the density of states, per eV and atom and averaged over about 0.1 eV, is highest (1.59) at −0.90 eV. It stays above half of that from −1.48 to −0.28 eV. Within 1.5 eV of the Fermi level it is lowest (0.23) at +0.10 eV.", "The remaining notes are on the crystal's structure and ground state.", "The magnetic order is undecided, since the lowest states are too close to rank with confidence."]}, "run_times": {"this_property": ["Our DFT code, r²SCAN single point with density of states (8 atoms, 756 k-points, 4,862-point k-mesh for the density of states, spin-polarised): 2.7 min on 16 vCPUs (Intel Xeon)."]}}